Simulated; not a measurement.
{"formula": "Ba5Gd8Co4O21", "space_group": "I4/m", "property": "a calculation that gave no result", "of": {"calculation": "magnetocrystalline anisotropy", "settings": {"functional": "r2SCAN", "self-consistent": true}}, "method": {"name": "magnetocrystalline anisotropy, for the crystal as relaxed in r²SCAN+U (U = 2.3 eV on Co)", "program": "dft"}, "notes": ["The remaining notes are on the crystal's structure and ground state.", "In our tests on oxides, the gap in r²SCAN with a U missed measured ones by 0.5 eV on average, and was about as often too wide as too narrow.", "r²SCAN+U can choose the wrong magnetic order, or give one to a crystal that really has none."], "structure": {"cell": {"a": 13.887, "c": 5.772}, "sites": [["Ba", "2a", 0, 0, 0], ["Ba", "8h", 0.138, 0.4647, 0], ["Gd", "8h", 0.1663, 0.7515, 0], ["Gd", "8h", 0.3565, 0.589, 0], ["Co", "8h", 0.0412, 0.25, 0], ["O", "2b", 0, 0, 0.5], ["O", "8h", 0.036, 0.6278, 0], ["O", "16i", 0.0467, 0.8207, 0.2478], ["O", "16i", 0.1464, 0.2597, 0.2436]], "relaxed_in": "r²SCAN+U (U = 2.3 eV on Co)", "starting_structure": "a measured one from the Crystallography Open Database"}, "ground_state": {"method": "r²SCAN+U", "program": "dft", "energy_above_hull_meV_per_atom": 0, "magnetic_order": "antiferromagnetic"}, "notes_on_the_results": {"notes": ["The anisotropy is not settled, since the spins' response to spin–orbit coupling comes out unstable. An unstable response may be the method's fault, or the calculated collinear order may be no minimum."]}, "run_times": {"this_calculation": ["r²SCAN single point with force-theorem magnetic anisotropy, stopped by an error, 2 runs (76 atoms, 8 k-points, spin-polarised): 6.3 to 8.1 min each on 16 vCPUs (AMD EPYC).", "r²SCAN single point with force-theorem magnetic anisotropy, stopped by an error (76 atoms, 8 k-points, spin-polarised): 11 min on 32 vCPUs (AMD EPYC).", "Together these used 9.9 vCPU-hours."]}}